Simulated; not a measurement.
{"formula": "CeHf3O8", "space_group": "P1", "property": "point defect", "of": {"defect": "Ce vacancy"}, "method": {"name": "r²SCAN supercell at one k-point, searched from several starting structures in PBEsol, corrected for its size, and set against HSE06's band edges", "program": "VASP 6.6.1, with our DFT code for the band edges and the permittivity, and pydefect 0.10.1 for the correction", "known_error": "This sort of defect wasn't checked systematically, but donors' levels deeper than 0.1 eV were 0.4 eV from measured ones on average, and anion vacancies' 0.6 eV; formation energies were 0.5 eV off for Schottky and Frenkel pairs, nearly all in halides, and a like calculation of neutral oxygen vacancies was 0.8 eV off."}, "notes": ["Charges from +4 to −4 were calculated, in a supercell of 96 atoms whose images lie 10.6 Å apart. There, at one mean-value k-point, away from Γ, VASP relaxed 95 defect structures with PBEsol, and then, with r²SCAN, the best at each charge that the defect held. A relaxation stops, often at its first step in the second functional, once it is predicted to gain under 4 meV more in the first or 8 meV in the second, and that gain is counted. One that runs out of steps may have up to 50 meV left. The size correction (after Kumagai and Oba) uses a static permittivity of 25 to 32 by axis.", "The band edges are HSE06's, by our DFT code, 3.7 eV apart. Aligned by the mean electrostatic potential, HSE06's valence-band top lies 0.66 eV below r²SCAN's, and its conduction-band bottom 0.85 eV above r²SCAN's, whose gap is 2.15 eV with the supercell's settings. These values leave out spin–orbit coupling, which narrows the ground state's gap by 0.12 eV. Unless it is said below, a deep level stays put while those edges move, so its depth changes by that edge's shift.", "Only the nearest neighbours are listed, so longer bonds may be left out.", "The remaining notes are on the crystal's structure and ground state.", "The gap in r²SCAN is typically 20 to 30% too narrow, by our tests.", "With spin–orbit coupling a gap in r²SCAN is usually too narrow, so it needn't be nearer the real one than the gap without."], "caution": "Some of these results are doubtful; see the notes after them.", "structure": {"cell": {"a": 5.154, "b": 5.175, "c": 5.311, "alpha": 91.42, "beta": 90.39, "gamma": 91.58}, "sites": [["Ce", "1a", 0, 0, 0], ["Hf", "1a", 0.0246, 0.5139, 0.4563], ["Hf", "1a", 0.4815, 0.5132, 0.9538], ["Hf", "1a", 0.4838, 0.0194, 0.513], ["O", "1a", 0.2192, 0.2694, 0.705], ["O", "1a", 0.244, 0.7559, 0.74], ["O", "1a", 0.2951, 0.7592, 0.2535], ["O", "1a", 0.2996, 0.2706, 0.2233], ["O", "1a", 0.6626, 0.1782, 0.8456], ["O", "1a", 0.7218, 0.6904, 0.6495], ["O", "1a", 0.8116, 0.6293, 0.1434], ["O", "1a", 0.8166, 0.1615, 0.365]], "relaxed_in": "r²SCAN", "starting_structure": "an ordered model of a disordered alloy, made by putting other elements into a structure from the Materials Project or the Crystallography Open Database and relaxing it with the learned potential PET-OMat"}, "values": {"stable_charges": null, "transition_levels": null, "formation_energy_with_fermi_level_at_valence_band_top_eV": null, "formation_energy_with_fermi_level_in_mid_gap_eV": null}, "ground_state": {"method": "r²SCAN", "program": "our DFT code", "energy_above_hull_meV_per_atom": 56, "magnetic_order": "none"}, "notes_on_the_results": {"notes": ["The defect's levels aren't settled, since at a charge of +4 the whole cell rearranged. Started from the same rearrangement, the perfect supercell gains nothing that matters in PBEsol, so the rearrangement is the defect's own, and reaches too far for this cell.", "The study goes on without counting those runs of the defect, so none of the numbers below is settled. As the Fermi level rises through the gap, the defect's charge goes from +4 to +3, then +1, then 0, then −1, then −4. (+4/+3) lies 0.09 eV above the valence-band top and 3.57 eV below the conduction-band bottom. (+3/+1) lies 0.83 eV above the valence-band top and 2.83 eV below the conduction-band bottom. It takes more than one electron at once (negative U), and there the charge +2 lies 0.27 eV higher. (+1/0) lies 1.27 eV above the valence-band top and 2.39 eV below the conduction-band bottom. (0/−1) lies 1.58 eV above the valence-band top and 2.08 eV below the conduction-band bottom. (−1/−4) lies 1.61 eV above the valence-band top and 2.05 eV below the conduction-band bottom. It takes more than one electron at once (negative U), and there the charge −2 lies 0.01 eV higher and −3 lies 0.17 eV higher.", "At a charge of −4, its 7 nearest O (at first 2.16 to 2.42 Å away) move by up to 0.2 Å outwards. At a charge of −1, with one unpaired electron and 84% of the atoms' spin on two O, one O atom nearby moves 1.2 Å, and then has 1 O at 1.37 Å. At a charge of 0, one O atom nearby moves 2.4 Å, into the empty site, and then has 2 O at 1.44 to 1.47 Å. At a charge of +1, with one unpaired electron and 74% of the atoms' spin on three O, one O atom nearby moves 2.6 Å, into the empty site, and then has 2 O at 1.40 to 1.43 Å. At a charge of +3, with one unpaired electron and 73% of the atoms' spin on five O, one O atom nearby moves 2.6 Å, into the empty site, and then has 2 O at 1.34 to 1.39 Å.", "Formation energy, not settled: 5.30 eV with the Fermi level in mid-gap (3.20 eV at the valence-band top and −2.02 eV at the conduction-band bottom), under the conditions of growth that favour the defect most, with a chemical potential, counted from the element at 0 K, of −8.95 eV for Ce, in equilibrium with O₂ gas at 1000 K and 1 bar and solid CeO₂ from the Materials Project. Under the conditions that favour it least, it costs 4.06 eV more. Where the energy is below zero, the defect would form until it had moved the Fermi level. These energies put the crystal 56 meV per atom above its competing phases of other formulas, so it is taken as level with them, which narrows the chemical potentials' range or fixes them.", "At a charge of −1 the defect can capture an electron from the conduction-band bottom, which frees 2.05 eV. Its luminescence isn't settled, since its levels aren't, so these numbers are only for information. The atoms then move, by 3.0 amu^½ Å in mass-weighted distance, and give 1.28 eV to phonons, so the emission peaks at 0.77 eV. Of that relaxation, 0.28 eV is the correction for the cell's size, mostly for the ions' polarisation beyond it. The motion and its forces are only those within the cell. By the forces that set off that motion, the phonons' mean energy is 60 meV, and so the Huang–Rhys factor is 21. That makes the band 0.65 eV wide at half its height in the cold, and 0.72 eV at 300 K. The two states' parabolas cross 0.12 eV up, which is the classical barrier to capture without light. Any error in HSE06's gap passes into these energies. This capture is at the level (−1/−2), 1.61 eV above the valence-band top and 2.05 eV below the conduction-band bottom. That isn't among the levels above, since the state at a charge of −2 misses being stable by 0.01 eV where it comes nearest. In that state, one O atom nearby moves 1.1 Å, and then has 1 O at 1.50 Å.", "At a charge of +4 and −2 at least one starting structure didn't settle, or rearranged the whole cell, and is left out. At a charge of −2 or above, the vacancy's holes can bond the anions around it in many ways. So further starting structures brought those anions together, or moved one towards the empty site. The most promising new structures, if any, were also relaxed in r²SCAN, and count where it finds them clearly lower. A still lower one isn't ruled out. Much of the conduction-band bottom lies on Ce, whose 4f levels r²SCAN misplaces, so the defect's levels are less sure than usual. That near the valence-band top, and at so high a charge, (+4/+3) may not lie in the gap at all, given the error of the correction for the cell's size.", "These further numbers aren't settled. Another state at a charge of +4 isn't counted, since the whole cell rearranged. If it is counted, then by r²SCAN's own states, at +4, +3, +2, +1, 0, −1, −2, −3 and −4, (+4/+1) lies 0.85 eV above the valence-band top."]}, "run_times": {"this_property": ["Our DFT code, r²SCAN single point (12 atoms, 72 k-points): 21 s on 4 vCPUs (AMD EPYC).", "Our DFT code, HSE06 single point with band energies (12 atoms, 72 k-points, bands at 3 k-points): 1.7 min on 16 vCPUs (AMD EPYC).", "Our DFT code, r²SCAN single point with band energies (12 atoms, 128 k-points, bands at 4 k-points): 43 s on 4 vCPUs (AMD EPYC).", "Our DFT code, r²SCAN DFPT Γ-point phonons, permittivity and Born charges with their ground state (12 atoms, 108 k-points, 144-point k-mesh for the field's response in a reduced basis): 17 min on 16 vCPUs (AMD EPYC).", "pydefect, finite-size charge corrections, 93 runs: 2 to 5 s each on 4 vCPUs, summing to 4.1 min.", "Its runs, timed or not, include those on the perfect crystal, and any on an element, but not those behind its hull of competing phases."]}}